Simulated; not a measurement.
{"formula": "Sc3MgN", "space_group": "Cm", "property": "plasma frequency and Fermi velocity", "method": {"name": "r²SCAN", "program": "The DFT code and BoltzTraP2 26.3.1", "known_error": "In our tests on 28 metals, its plasma frequencies missed the measured ones by 13% in the median and were mostly too high, most of all in the magnets Fe and FeSn, at 1.7 and 2.6 times the measured."}, "notes": ["BoltzTraP2 interpolated the bands from 854 irreducible k-points. The sums over the Fermi surface are at 300 K, without spin–orbit coupling. The plasma frequency is Drude's, unscreened. All electrons are taken to have one mean free path λ, which isn't calculated. Correlations that make electrons heavier are left out.", "These are the figures of the magnetic order that is given, and can change much with that order.", "The remaining notes are on the crystal's structure and ground state.", "r²SCAN can give a metal moments that are too large, or that the real one lacks, and can choose the wrong order."], "values": {"plasma_frequency_eV": 2.03, "rms_fermi_velocity_1e5_m_per_s": 2.01, "resistivity_times_mean_free_path_1e-16_ohm_m2": 25.8, "lowest_plasma_frequency_eV": 1.08, "highest_plasma_frequency_eV": 2.55, "resistivity_times_mean_free_path_along_best_axis_1e-16_ohm_m2": 17.2, "resistivity_times_mean_free_path_along_worst_axis_1e-16_ohm_m2": 73.5, "spin_polarisation_of_current_percent": -6}, "structure": {"cell": {"a": 21.95, "b": 3.231, "c": 5.545, "beta": 104.13}, "sites": [["Sc", "2a", 0, 0, 0], ["Sc", "2a", 0.114, 0, 0.7717], ["Sc", "2a", 0.2459, 0, 0.5394], ["Sc", "2a", 0.367, 0, 0.0162], ["Sc", "2a", 0.4982, 0, 0.494], ["Sc", "2a", 0.6144, 0, 0.2772], ["Mg", "2a", 0.7411, 0, 0.0369], ["Mg", "2a", 0.872, 0, 0.5266], ["N", "2a", 0.0565, 0, 0.3873], ["N", "2a", 0.5579, 0, 0.8859]], "relaxed_in": "r²SCAN", "starting_structure": "a calculated one from the Alexandria database"}, "ground_state": {"method": "r²SCAN", "program": "dft", "energy_above_hull_meV_per_atom": 62, "magnetic_order": "ferromagnetic"}, "notes_on_the_results": {"notes": ["The plasma frequency is 2.55 eV along b, 2.17 at 6° from c and 1.08 at 6° from the normal to the bc plane, with a root mean square of 2.03.", "The resistivity times λ is 17.2 × 10⁻¹⁶ Ω m² along b, 22.5 at 6° from c and 73.5 at 6° from the normal to the bc plane, with a harmonic mean of 25.8.", "The mean plasma frequency is 1.39 eV for the majority spin and 1.48 eV for the minority spin, which add in squares. In these sums the two spins have 0.37 and 0.37 states per eV and atom, with root-mean-square velocities of 1.95 and 2.07 × 10⁵ m/s. With one relaxation time, the current's spin polarisation is 6%, in favour of the minority spin.", "The remaining notes are on the crystal's structure and ground state.", "The crystal lies 62 meV per atom above another structure of this formula, one from Alexandria in space group Pm-3m."]}, "run_times": {"this_property": ["r²SCAN single point with band energies, 5 runs (10 atoms, 640 k-points, spin-polarised): from 72 s (bands at 854 k-points) to 1.7 min (bands at 320 k-points) on 16 vCPUs (AMD EPYC), summing to 7.2 min.", "BoltzTraP2, band interpolation and Boltzmann transport, 3 runs (10 atoms): from 4 s (12 bands, 112 irreducible k-points) to 7 s (13 bands, 854 irreducible k-points) on 4 vCPUs (AMD EPYC), summing to 15 s.", "Together these used 1.9 vCPU-hours."]}}